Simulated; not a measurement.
{"formula": "Cr3B7O13F", "space_group": "F-43c", "property": "electric field gradients and quadrupole couplings", "method": {"name": "r²SCAN+U (U = 1 eV on Cr)", "program": "dft", "known_error": "In our tests on 74 crystals, none a known magnet or with a U, 83 quadrupole couplings lay typically 10% from the measured ones, but small ones can be far off, and in four salts with nearly degenerate d orbitals Fe's Mössbauer splittings were mostly 1.6 to 3 times too large."}, "notes": ["The gradients are for atoms at rest. Vzz is the tensor's principal value of largest size. A coupling is the size of eQVzz/h, for the isotope's tabulated quadrupole moment Q (Stone, IAEA, INDC(NDS)-0833, 2021). A site's number counts its element's sites in the structure's order.", "The gradients are those of the magnetic state, whose order, uneven filling of the orbitals or slight distortion can give a site a gradient or an asymmetry that the structure's symmetry forbids. Where it makes a site's atoms differ, the largest is given. An NQR line leaves out the hyperfine field of that order, which would split it.", "The remaining notes are on the crystal's structure and ground state.", "In our tests on oxides, the gap in r²SCAN with a U missed measured ones by 0.5 eV on average, and was about as often too wide as too narrow.", "r²SCAN+U can choose the wrong magnetic order, or give one to a crystal that really has none."], "caution": "The crystal's structure or ground state is in some doubt; see the notes after the results.", "structure": {"cell": {"a": 12.074}, "sites": [["Cr", "24c", 0, 0.25, 0.25], ["B", "24d", 0.25, 0, 0], ["B", "32e", 0.0801, 0.0801, 0.0801], ["O", "8a", 0, 0, 0], ["O", "96h", 0.0188, 0.0969, 0.1799], ["F", "8b", 0.25, 0.25, 0.25]], "relaxed_in": "r²SCAN+U (U = 1 eV on Cr)", "starting_structure": "a calculated one from the Alexandria database"}, "values": {"sites": {"Cr": {"Vzz_1e21_V_per_m2": -1.78, "asymmetry": 0.0, "isotope": "53Cr", "quadrupole_coupling_size_MHz": 6.47, "highest_NQR_line_MHz": 3.23}, "B1": {"Vzz_1e21_V_per_m2": -0.111, "asymmetry": 0.0, "Vzz_axis": "along ⟨100⟩", "isotope": "11B", "quadrupole_coupling_size_MHz": 0.109, "highest_NQR_line_MHz": 0.054}, "B2": {"Vzz_1e21_V_per_m2": 1.35, "asymmetry": 0.0, "Vzz_axis": "along ⟨111⟩", "isotope": "11B", "quadrupole_coupling_size_MHz": 1.33, "highest_NQR_line_MHz": 0.665}, "O1": {"Vzz_1e21_V_per_m2": 0.0}, "O2": {"Vzz_1e21_V_per_m2": -9.87, "asymmetry": 0.6, "isotope": "17O", "quadrupole_coupling_size_MHz": 6.11, "highest_NQR_line_MHz": 1.73}, "F": {"Vzz_1e21_V_per_m2": 0.115, "asymmetry": 0.0}}}, "ground_state": {"method": "r²SCAN+U", "program": "dft", "energy_above_hull_meV_per_atom": 7, "magnetic_order": "antiferromagnetic", "kind_of_order_is_decided_in_this_method": false}, "notes_on_the_results": {"notes": ["By Löwdin's projections, B1's p orbital along the axis of Vzz holds 0.58 electrons, and the two across it 0.59 each on average; B2's p orbital along the axis of Vzz holds 0.56 electrons, and the two across it 0.60 each on average. These counts move charge from anions to cations, so they compare only between sites with like neighbours, and to about 0.03 electron. In our tests an imbalance of under 0.2 electron followed the gradient poorly.", "The remaining notes are on the crystal's structure and ground state.", "The lowest calculated mixture of competing phases rests on the fitted energy of Cr, with which that metal's compounds are usually off by 0.1 eV for each of its atoms, and seldom by over 0.3. Alloys and other metal-rich compounds of Cr are left out in r²SCAN+U, and one of them might lower the mixture.", "The magnetic order is undecided, since the lowest states are too close to rank with confidence.", "The gap depends on the order: in r²SCAN+U and on the same k-points, another state, with a net moment of 4.0 μB per formula unit, has a gap that is 0.36 eV narrower.", "The electrons with a U may settle in several states, and this is the lowest that a search found in this cell."]}, "run_times": {"this_property": ["r²SCAN+U single point with electric field gradients (48 atoms, 108 k-points, spin-polarised): 73 s on 16 vCPUs (AMD EPYC).", "r²SCAN+U single point (48 atoms, 108 k-points, spin-polarised): 82 s on 16 vCPUs (AMD EPYC).", "Together these used 41 vCPU-minutes."]}}